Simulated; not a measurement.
{"formula": "La3Mg7Ir4", "space_group": "C2/m", "property": "relaxed structure and formation energy", "method": {"name": "r²SCAN", "program": "our DFT code", "known_error": "On alloys and other crystals with few anions or none in our tests, it missed measured formation enthalpies by 0.05 eV per atom and volumes by 1.5% on average. Its competing phases and elements may have used any of our builds. Put on one zero, their energies agreed within 0.13 meV per atom in nine of ten, but about one magnetic run in fifty ended in another state."}, "notes": ["A learned potential took the relaxation's first steps, and DFT finished it. No distortion of lower symmetry was looked for, except any that an order of spins or orbitals brings, so the crystal may be unstable against one.", "The values with spin–orbit coupling rest on a further run, with no atom moved. All the others leave it out. In our tests on six compounds, our DFT code and VASP differed by 0.01 eV per atom on average in the coupling's effect on the formation energy.", "The hull is built from a list of measured and predicted phases of these elements, in the same method. Most of those were relaxed by a learned potential and then loosely by DFT, which in a few left the potential's cell as it was.", "In our tests the cohesive energies of 22 transition metals missed by 0.4 eV per atom on average, and a compound carries its elements' errors in proportion.", "The states at the Fermi level are averaged over about 0.1 eV.", "A label such as La1 counts that element's sites, in the structure's order.", "The formation energy is relative to double hcp La, hcp Mg and fcc Ir.", "Our list of phases has no other structure of this formula, so none was compared."], "values": {"formation_energy_eV_per_atom": -0.492, "energy_above_hull_meV_per_atom": 35, "cohesive_energy_eV_per_atom": 4.23, "band_gap_eV": 0.0, "states_at_fermi_level_per_eV_per_atom": 0.39, "unenhanced_sommerfeld_coefficient_mJ_per_K2_per_mol_of_atoms": 0.93, "density_g_per_cm3": 7.46, "volume_Å3_per_atom": 21.55, "magnetic_order": "none", "formation_energy_with_spin_orbit_eV_per_atom": -0.473, "band_gap_with_spin_orbit_eV": 0.0, "states_at_fermi_level_with_spin_orbit_per_eV_per_atom": 0.4, "dimensions_of_bonding": 3, "is_polar": false, "nearest_neighbours_Å": {"Mg–Ir": 2.66, "La–Ir": 2.95}, "neighbours": {"La1": "6 Ir (4 at 3.31 and 2 at 3.35 Å), 10 Mg (4 at 3.58, 4 at 3.61 and 2 at 3.75 Å) and 2 La at 4.02 Å", "La2": "4 Ir (2 at 2.95 and 2 at 3.05 Å), 10 Mg at 3.19 to 3.82 Å and 1 La at 4.02 Å", "Mg1": "2 Ir at 2.68 Å (180° apart), 6 Mg (4 at 3.20 and 2 at 3.27 Å) and 4 La at 3.46 Å [distorted cuboctahedron]", "Mg2": "3 Ir (2 at 2.75 and 1 at 2.83 Å), 5 Mg (2 at 2.98, 2 at 3.01 and 1 at 3.27 Å) and 4 La (1 at 3.27, 2 at 3.56 and 1 at 3.75 Å) [1 more Ir at 3.71 Å]", "Mg3": "4 Ir (2 at 2.75, 1 at 2.81 and 1 at 2.87 Å), 3 Mg (1 at 2.92 and 2 at 3.19 Å) and 5 La (2 at 3.19, 1 at 3.24 and 2 at 3.58 Å)", "Mg4": "3 Ir (1 at 2.66 and 2 at 2.67 Å), 5 Mg (1 at 2.92, 2 at 2.98 and 2 at 3.20 Å) and 4 La (1 at 3.46, 2 at 3.61 and 1 at 3.82 Å)", "Ir1": "6 Mg at 2.67 to 2.87 Å and 3 La (2 at 3.05 and 1 at 3.35 Å)", "Ir2": "5 Mg at 2.66 to 2.83 Å and 4 La (2 at 2.95 and 2 at 3.31 Å)"}, "lowest_mixture_of_other_formulas": [{"formula": "LaMgIr", "space_group": "Pnma", "share_of_atoms": 0.643, "formation_energy_eV_per_atom": -0.655, "structure_is_from": "Alexandria"}, {"formula": "Mg3Ir", "space_group": "P6_3cm", "share_of_atoms": 0.199, "formation_energy_eV_per_atom": -0.35, "structure_is_from": "the Materials Project"}, {"formula": "Mg44Ir7", "space_group": "F-43m", "share_of_atoms": 0.158, "formation_energy_eV_per_atom": -0.228, "structure_is_from": "the Materials Project"}], "energy_above_that_mixture_meV_per_atom": 35}, "structure": {"cell": {"a": 16.295, "b": 4.238, "c": 10.62, "beta": 124.62}, "sites": [["La", "2a", 0, 0, 0], ["La", "4i", 0.2991, 0, 0.2785], ["Mg", "2c", 0, 0, 0.5], ["Mg", "4i", 0.1704, 0, 0.428], ["Mg", "4i", 0.3201, 0, 0.9926], ["Mg", "4i", 0.4857, 0, 0.7131], ["Ir", "4i", 0.1059, 0, 0.8065], ["Ir", "4i", 0.333, 0, 0.7399]], "relaxed_in": "r²SCAN", "before_relaxation": {"source": "a calculated one from the Alexandria database", "space_group": "C2/m", "cell": {"a": 16.39, "b": 4.263, "c": 10.652, "beta": 124.71}, "sites": [["La", "2a", 0, 0, 0], ["La", "4i", 0.2998, 0, 0.2795], ["Mg", "2c", 0, 0, 0.5], ["Mg", "4i", 0.1702, 0, 0.4285], ["Mg", "4i", 0.3201, 0, 0.9914], ["Mg", "4i", 0.4861, 0, 0.7132], ["Ir", "4i", 0.1068, 0, 0.8074], ["Ir", "4i", 0.3342, 0, 0.7413]]}}, "notes_on_the_results": {"notes": ["The relaxed crystal is itself among the listed phases, one from Alexandria.", "No lower state came from starting with parallel spins."]}, "run_times": {"relaxation_and_ground_state": ["The learned potential PET-MAD, first guess at the structure, which DFT may not use (14 atoms): 12 s on 4 vCPUs (AMD EPYC).", "Our DFT code, r²SCAN single point, 2 runs (14 atoms): 17 s (120 k-points, light settings) and 28 s (40 k-points, spin-polarised) on 4 vCPUs (AMD EPYC).", "Our DFT code, r²SCAN single point, 3 runs (14 atoms): from 14 s (120 k-points, spin-polarised, light settings) to 16 s (324 k-points) on 16 vCPUs (AMD EPYC), summing to 45 s.", "Our DFT code, r²SCAN relaxation (14 atoms, 135 k-points, 5 steps): 15 s on 16 vCPUs (AMD EPYC).", "Our DFT code, r²SCAN single point with band energies (14 atoms, 160 k-points, bands at 225 k-points): 20 s on 16 vCPUs (AMD EPYC).", "Our DFT code, r²SCAN single point with density of states (14 atoms, 81 k-points, 648-point k-mesh for the density of states): 14 s on 16 vCPUs (AMD EPYC).", "Our DFT code, r²SCAN+SOC single point with density of states (14 atoms, 81 k-points, 648-point k-mesh for the density of states): 61 s on 16 vCPUs (AMD EPYC).", "Together these used 45 vCPU-minutes."]}}